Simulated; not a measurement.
{"formula": "K3TeO4F", "space_group": "P-43m", "property": "relaxed structure and formation energy", "method": {"name": "r²SCAN", "program": "dft", "known_error": "On oxides and halides in our tests, it missed measured formation enthalpies by 0.07 eV per atom and volumes by 1% on average. Its competing phases and elements may have used any of our builds. Put on one zero, their energies agreed within 0.13 meV per atom in nine of ten, but about one magnetic run in fifty ended in another state."}, "notes": ["A learned potential took the relaxation's first steps, and DFT finished it. No distortion of lower symmetry was looked for, except any that an order of spins or orbitals brings, so the crystal may be unstable against one.", "The values with spin–orbit coupling rest on a further run, with no atom moved. All the others leave it out.", "The hull is built from a list of measured and predicted phases of these elements, in the same method. Most of those were relaxed by a learned potential and then loosely by DFT, which in a few left the potential's cell as it was.", "The formation energy is relative to bcc K, trigonal Te, O₂ molecules and F₂ molecules.", "Our list of phases has no other structure of this formula, so none was compared.", "The gap in r²SCAN is typically 20 to 30% too narrow, by our tests."], "values": {"formation_energy_eV_per_atom": -1.814, "energy_above_hull_meV_per_atom": 49, "cohesive_energy_eV_per_atom": 3.71, "band_gap_eV": 3.69, "gap_is_direct": true, "least_direct_gap_eV": 3.69, "density_g_per_cm3": 3.0, "volume_Å3_per_atom": 20.17, "magnetic_order": "none", "formation_energy_with_spin_orbit_eV_per_atom": -1.807, "band_gap_with_spin_orbit_eV": 3.68, "least_direct_gap_with_spin_orbit_eV": 3.68, "dimensions_of_bonding": 3, "is_polar": false, "nearest_neighbours_Å": {"Te–O": 1.82, "K–O": 2.73, "K–F": 2.83}, "neighbours": {"K": "4 O at 2.73 Å and 2 F at 2.83 Å", "Te": "4 O at 1.82 Å [TeO₄ tetrahedron]", "O": "1 Te at 1.82 Å and 3 K at 2.73 Å", "F": "6 K at 2.83 Å"}, "lowest_mixture_of_other_formulas": [{"formula": "K2TeO4", "space_group": "C2/c", "share_of_atoms": 0.778, "formation_energy_eV_per_atom": -1.558, "structure_is_from": "our own calculations"}, {"formula": "KF", "space_group": "Fm-3m", "share_of_atoms": 0.222, "formation_energy_eV_per_atom": -2.929, "structure_is_from": "the Materials Project"}], "energy_above_that_mixture_meV_per_atom": 49}, "structure": {"cell": {"a": 5.662}, "sites": [["K", "3c", 0, 0.5, 0.5], ["Te", "1a", 0, 0, 0], ["O", "4e", 0.1856, 0.1856, 0.1856], ["F", "1b", 0.5, 0.5, 0.5]], "relaxed_in": "r²SCAN", "before_relaxation": {"source": "a calculated one, made by putting other elements into a structure from the Materials Project or the Crystallography Open Database and relaxing it with the learned potential PET-OMat", "space_group": "P-43m", "cell": {"a": 5.76}, "sites": [["K", "3c", 0, 0.5, 0.5], ["Te", "1a", 0, 0, 0], ["O", "4e", 0.1852, 0.1852, 0.1852], ["F", "1b", 0.5, 0.5, 0.5]]}}, "notes_on_the_results": {"notes": ["No moments survive from a start with parallel spins.", "The band gap is direct, at Γ. The valence bands are as high at X, to within 0.01 eV."]}, "run_times": {"relaxation_and_ground_state": ["The learned potential PET-MAD, first guess at the structure, which DFT may not use (9 atoms): 9 s on 4 vCPUs (AMD EPYC).", "r²SCAN single point, 3 runs (9 atoms): from 7 s (32 k-points) to 11 s (256 k-points) on 4 vCPUs (Intel Xeon), summing to 29 s.", "r²SCAN relaxation (9 atoms, 54 k-points, 4 steps): 11 s on 4 vCPUs (Intel Xeon).", "r²SCAN single point with band energies, 2 runs (9 atoms, 54 k-points): 7 s (bands at 8 k-points) and 11 s (bands at 29 k-points) on 4 vCPUs (Intel Xeon).", "r²SCAN+SOC single point with band energies (9 atoms, 32 k-points, bands at 9 k-points): 15 s on 4 vCPUs (Intel Xeon).", "Together these used 5.5 vCPU-minutes."]}}